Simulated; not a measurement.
{"formula": "NaLiPu2S4", "space_group": "Cmcm", "property": "relaxed structure and formation energy", "method": {"name": "r²SCAN", "program": "dft", "known_error": "On compounds of Pa to Cm in our tests, with or without rVV10, it missed over 50 measured formation enthalpies by 0.07 to 0.08 eV per atom and 147 volumes by 2.2% on average."}, "notes": ["A learned potential took the relaxation's first steps, and DFT finished it. No distortion of lower symmetry was looked for, except any that an order of spins or orbitals brings, so the crystal may be unstable against one.", "The values with spin–orbit coupling rest on a further run, with no atom moved and the spins started along c. All the others leave it out. With Pa to Cm we haven't tested the coupling's effect on the formation energy against measurement, and it can differ much between functionals and between programs.", "The hull is built from a list of measured and predicted phases of these elements, in the same method. Most of those were relaxed by a learned potential and then loosely by DFT, which in a few left the potential's cell as it was.", "In our tests the cohesive energies of Th to Cm missed by up to 1 eV per atom.", "The density takes Pu's mass number as 244.", "A label such as S1 counts that element's sites, in the structure's order.", "Our list of phases has no other structure of this formula, so none was compared.", "A partly filled 5f shell has several states in r²SCAN, and a calculation can end in one that is up to 0.1 eV per atom above the lowest, with another gap and another ranking of the magnetic orders.", "The moments on plutonium are the spins alone, without the orbital moment, which opposes the spin and is usually as large or larger. The real moments on plutonium, and their order, may be quite different, or they may vanish. With five 5f electrons plutonium's real moment is about 1 μB at most, and with six it is zero, so a larger spin here doesn't mean a larger real moment.", "Plutonium has no stable isotope, so this crystal is radioactive.", "With spin–orbit coupling a gap in r²SCAN is usually too narrow, so it needn't be nearer the real one than the gap without.", "r²SCAN can choose the wrong magnetic order, or give one to a crystal that really has none."], "values": {"formation_energy_eV_per_atom": -1.878, "energy_above_hull_meV_per_atom": 56, "cohesive_energy_eV_per_atom": 4.5, "band_gap_eV": 0.86, "gap_is_direct": true, "least_direct_gap_eV": 0.86, "density_g_per_cm3": 5.65, "volume_Å3_per_atom": 23.72, "magnetic_order": "antiferromagnetic", "kind_of_order_is_decided_in_this_method": true, "net_moment_μB_per_formula_unit": 0.0, "formation_energy_with_spin_orbit_eV_per_atom": -1.857, "band_gap_with_spin_orbit_eV": 0.65, "dimensions_of_bonding": 3, "is_polar": false, "nearest_neighbours_Å": {"Li–S": 2.37, "Pu–S": 2.78, "Na–S": 2.98}, "neighbours": {"Na": "6 S (2 at 2.98 and 4 at 3.31 Å) [NaS₆ trigonal prism; 2 more S at 3.76 Å]", "Li": "4 S (2 at 2.37 and 2 at 2.43 Å) [LiS₄ tetrahedron]", "Pu": "6 S (2 at 2.78, 2 at 2.81 and 2 at 2.82 Å) [PuS₆ octahedron, angles 85 to 94°]", "S1": "4 Pu at 2.82 Å", "S2": "2 Li at 2.43 Å (114° apart), 2 Pu at 2.81 Å and 2 Na at 2.98 Å", "S3": "1 Li at 2.37 Å, 3 Pu (2 at 2.78 and 1 at 2.81 Å) and 2 Na at 3.31 Å"}, "shortest_distances_of_other_pairs_Å": {"Li–Pu": 3.35, "Na–Li": 3.5, "Pu–Pu": 3.92}, "lowest_mixture_of_other_formulas": [{"formula": "NaPu5S8", "space_group": "I-4", "share_of_atoms": 0.438, "formation_energy_eV_per_atom": -2.113, "structure_is_by_analogy": true}, {"formula": "NaPuS2", "space_group": "R-3m", "share_of_atoms": 0.375, "formation_energy_eV_per_atom": -1.938, "structure_is_by_analogy": true}, {"formula": "Li2S", "space_group": "Fm-3m", "share_of_atoms": 0.188, "formation_energy_eV_per_atom": -1.511, "structure_is_from": "the Materials Project"}], "energy_above_that_mixture_meV_per_atom": 56}, "structure": {"cell": {"a": 4.062, "b": 13.344, "c": 14.005}, "sites": [["Na", "4c", 0, 0.1035, 0.25], ["Li", "4c", 0, 0.8411, 0.25], ["Pu", "8f", 0, 0.3679, 0.0615], ["S", "4a", 0, 0, 0], ["S", "4c", 0, 0.4405, 0.25], ["S", "8f", 0, 0.2636, 0.6131]], "relaxed_in": "r²SCAN", "before_relaxation": {"source": "a calculated one from the Alexandria database", "left_out_as_compressed": true, "compared_with": "the relaxed cell, which is over 3% larger"}}, "notes_on_the_results": {"notes": ["Through its 6 S, Na shares faces with 2 Na, edges with 3 Li and 2 Pu, and corners with 2 Li and 12 Pu. Through its 4 S, Li shares edges with 3 Na and 4 Pu, and corners with 2 Na, 2 Li (Li–S–Li 114°) and 2 Pu. Through its 6 S, Pu shares edges with 1 Na, 2 Li and 5 Pu, and corners with 6 Na, 1 Li and 3 Pu (Pu–S–Pu 140 to 180°).", "The formation energy is relative to bcc Na, bcc Li, distorted δ-Pu (not its usual form, antiferromagnetic in r²SCAN, unlike the real metal) and orthorhombic S₈.", "The band gap is direct, at the zone-boundary point k = (0.5, 0.5, 0.5). The valence bands are as high at the zone-boundary point k = (0, 1, 0.5), to within 0.01 eV. The conduction bands are as low at a point near k = (0.41, 0.03, 0.5), to within 0.01 eV. r²SCAN puts the filled 5f levels of plutonium too high and the empty ones too low, so the real gap may be much wider than r²SCAN's. Here k is in the reciprocal axes of the conventional cell."]}, "run_times": {"relaxation_and_ground_state": ["The learned potential PET-OMat, first guess at the structure, which DFT may not use (16 atoms): 10 s on 4 vCPUs (AMD EPYC).", "r²SCAN single point (16 atoms, 24 k-points, spin-polarised): 6.5 min on 4 vCPUs (Intel Xeon).", "r²SCAN single point, 15 runs (spin-polarised): from 48 s (32 atoms, 90 k-points, light settings) to 6.7 min (16 atoms, 180 k-points, light settings) on 16 vCPUs, summing to 41 min.", "r²SCAN relaxation, 3 runs (16 atoms, spin-polarised): from 88 s (108 k-points, 2 steps) to 3.7 min (80 k-points, 8 steps) on 16 vCPUs (Intel Xeon), summing to 8.9 min.", "r²SCAN single point with band energies, 3 runs (16 atoms, spin-polarised): from 75 s (40 k-points, bands at 12 k-points) to 1.9 min (96 k-points, bands at 85 k-points) on 16 vCPUs (Intel Xeon), summing to 4.7 min.", "r²SCAN+SOC single point with band energies, 2 runs (16 atoms, 40 k-points): 6.0 min (bands at 12 k-points) and 23 min (with a search for the band edges over many further k-points) on 16 vCPUs (Intel Xeon).", "Together these used 23 vCPU-hours."]}}